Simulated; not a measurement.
{"formula": "BiMnTeO6", "space_group": "P2_1/c", "property": "Bader charges", "method": {"name": "r²SCAN+U (U = 1.7 eV on Mn), with Bader's analysis of the density", "program": "our DFT code", "known_error": "In our tests on over 100 crystals, our DFT code's and VASP's mean charges of an element differed by 0.01 e in the median, and by about 0.3 e at most, in perchlorates, where our DFT code's match a calculation with all the electrons."}, "notes": ["Sites are numbered by element in the order of the structure's list, and are given only where an element's atoms differ by 0.05 e or more.", "A Bader charge is not an oxidation state: in a salt it's usually smaller, and in an alloy it also counts how the atoms share the space.", "Our own script averages the atoms' charges, and gives any maximum of the density on a bond between two like atoms of a non-metal or metalloid to those atoms.", "The values leave out spin–orbit coupling.", "The remaining notes are on the crystal's structure and ground state.", "In our tests on oxides, the gap in r²SCAN with a U missed measured ones by 0.5 eV on average, and was about as often too wide as too narrow.", "r²SCAN+U can choose the wrong magnetic order, or give one to a crystal that really has none."], "structure": {"cell": {"a": 5.182, "b": 9.108, "c": 9.972, "beta": 90.09}, "sites": [["Bi", "4e", 0.2408, 0.2392, 0.5003], ["Mn", "4e", 0.2759, 0.585, 0.7454], ["Te", "4e", 0.2358, 0.5838, 0.2659], ["O", "4e", 0.0419, 0.0492, 0.6534], ["O", "4e", 0.0652, 0.0814, 0.1242], ["O", "4e", 0.1295, 0.748, 0.1551], ["O", "4e", 0.3977, 0.7326, 0.3728], ["O", "4e", 0.404, 0.0775, 0.8624], ["O", "4e", 0.4622, 0.0579, 0.3453]], "relaxed_in": "r²SCAN+U (U = 1.7 eV on Mn)", "starting_structure": "a calculated one from the Open Quantum Materials Database"}, "values": {"mean_charges_e": {"Bi": 2.12, "Mn": 1.85, "Te": 3.42, "O": -1.23}, "charges_of_unlike_sites_e": {"O1": -1.22, "O2": -1.25, "O3": -1.22, "O4": -1.26, "O5": -1.23, "O6": -1.21}, "mean_basin_volumes_Å3": {"Bi": 18.1, "Mn": 8.0, "Te": 8.5, "O": 13.8}}, "ground_state": {"method": "r²SCAN+U", "program": "our DFT code", "energy_above_hull_meV_per_atom": 0, "magnetic_order": "antiferromagnetic"}, "run_times": {"this_property": ["Our DFT code, r²SCAN+U single point with Bader charges (36 atoms, 90 k-points, spin-polarised): 2.2 min on 16 vCPUs (AMD EPYC)."]}}